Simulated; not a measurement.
{"series": "Core levels after adsorption of SiF4 on the close-packed faces of bare metals", "what_changes": "the metal", "about": "These values are gathered from the members' own records, and the series may have further members that aren't given here. A pair of members is compared in the methods that have both. The methods disagree on it if two put it in opposite orders, each by more than any stated margin, and it's otherwise too close to tell if one is within that margin. Signs are counted likewise. A percentage is null where the mean size is within the margin. Agreement between methods doesn't show that they're right.", "quantities": [{"quantity": "Si 2p3/2 binding energy from the Fermi level, in eV", "methods_and_checks": ["Plane-wave PAW DFT in VASP 6.6.1, as the difference of total energies with and without a core hole, corrected on a surface for the hole's periodic images. Each functional takes the same structure, which r²SCAN+rVV10 in our DFT code relaxed, mostly from a learned potential's proposal. Each element's binding energies are tied to one measured line, so the functionals' agreement on their size shows little, and it's their changes between members that test them. The runs have a frozen core, and on our test molecules r²SCAN's 2p shifts of Al, Si, P and S were on average 6 to 7% larger than all-electron PySCF's, by up to 0.6 eV, and some metals' were off by as large a share or more. A small shift whose initial- and final-state parts nearly cancel can be off by a larger one. A member with unlike atoms of an element gives the sort that its note names. Unless the quantity names an element, that atom can be of another element from one member to the next, as the one that binds comes first. Outside metals each face has its own zero, its vacuum level, so a change of binding energy between faces includes that of their potentials, and spectra wouldn't show it as it stands. Members can differ in their site and coverage, and their own records have the known errors."], "members": [{"member": "bare Mo(110)", "note": "2p3/2 of Si in SiF4, bonded to 4 F; its sort is unchecked against measurements", "r²SCAN": 102.42, "RPBE": 102.31, "PBEsol": 102.27}, {"member": "bare W(110)", "note": "2p3/2 of Si in SiF4, bonded to 4 F, and to W of the surface; its own record has a doubt; its sort is unchecked against measurements", "r²SCAN": 101.95, "RPBE": 101.89, "PBEsol": 101.86}], "agreement": {"margin": 0.1, "all methods": {"on_each_member's_sign": {"agree": 2, "disagree": 0}, "on_each_pair's_order": {"agree": 1, "disagree": 0}}, "RPBE against r²SCAN": {"on_each_member's_sign": {"agree": 2, "disagree": 0}, "on_each_pair's_order": {"agree": 1, "disagree": 0}, "mean_difference": -0.085, "mean_absolute_difference_as_percent_of_the_mean_size": 0.1, "mean_absolute_difference_in_changes_between_members_as_percent_of_their_mean_size": 10.6}, "PBEsol against r²SCAN": {"on_each_member's_sign": {"agree": 2, "disagree": 0}, "on_each_pair's_order": {"agree": 1, "disagree": 0}, "mean_difference": -0.12, "mean_absolute_difference_as_percent_of_the_mean_size": 0.1, "mean_absolute_difference_in_changes_between_members_as_percent_of_their_mean_size": 12.8}}}, {"quantity": "shift from free SiF4's Si bonded to 4 F, in eV", "methods_and_checks": ["Plane-wave PAW DFT in VASP 6.6.1, as the difference of total energies with and without a core hole, corrected on a surface for the hole's periodic images. Each functional takes the same structure, which r²SCAN+rVV10 in our DFT code relaxed, mostly from a learned potential's proposal. Each element's binding energies are tied to one measured line, so the functionals' agreement on their size shows little, and it's their changes between members that test them. The runs have a frozen core, and on our test molecules r²SCAN's 2p shifts of Al, Si, P and S were on average 6 to 7% larger than all-electron PySCF's, by up to 0.6 eV, and some metals' were off by as large a share or more. A small shift whose initial- and final-state parts nearly cancel can be off by a larger one. A member with unlike atoms of an element gives the sort that its note names. Unless the quantity names an element, that atom can be of another element from one member to the next, as the one that binds comes first. Outside metals each face has its own zero, its vacuum level, so a change of binding energy between faces includes that of their potentials, and spectra wouldn't show it as it stands. Members can differ in their site and coverage, and their own records have the known errors."], "members": [{"member": "bare Mo(110)", "note": "2p3/2 of Si in SiF4, bonded to 4 F; counted from free SiF4's Si bonded to 4 F; its sort is unchecked against measurements", "r²SCAN": -4.82, "RPBE": -4.79, "PBEsol": -4.58}, {"member": "bare W(110)", "note": "2p3/2 of Si in SiF4, bonded to 4 F, and to W of the surface; counted from free SiF4's Si bonded to 4 F; its own record has a doubt; its sort is unchecked against measurements", "r²SCAN": -5.01, "RPBE": -4.97, "PBEsol": -4.82}], "agreement": {"margin": 0.1, "all methods": {"on_each_member's_sign": {"agree": 2, "disagree": 0}, "on_each_pair's_order": {"agree": 1, "disagree": 0}}, "RPBE against r²SCAN": {"on_each_member's_sign": {"agree": 2, "disagree": 0}, "on_each_pair's_order": {"agree": 1, "disagree": 0}, "mean_difference": 0.035, "mean_absolute_difference_as_percent_of_the_mean_size": 0.7, "mean_absolute_difference_in_changes_between_members_as_percent_of_their_mean_size": 5.3}, "PBEsol against r²SCAN": {"on_each_member's_sign": {"agree": 2, "disagree": 0}, "on_each_pair's_order": {"agree": 1, "disagree": 0}, "mean_difference": 0.215, "mean_absolute_difference_as_percent_of_the_mean_size": 4.4, "mean_absolute_difference_in_changes_between_members_as_percent_of_their_mean_size": 26.3}}}, {"quantity": "F 1s binding energy from the Fermi level, in eV", "methods_and_checks": ["Plane-wave PAW DFT in VASP 6.6.1, as the difference of total energies with and without a core hole, corrected on a surface for the hole's periodic images. Each functional takes the same structure, which r²SCAN+rVV10 in our DFT code relaxed, mostly from a learned potential's proposal. Each element's binding energies are tied to one measured line, so the functionals' agreement on their size shows little, and it's their changes between members that test them. The runs have a frozen core, and on our test molecules r²SCAN's 2p shifts of Al, Si, P and S were on average 6 to 7% larger than all-electron PySCF's, by up to 0.6 eV, and some metals' were off by as large a share or more. A small shift whose initial- and final-state parts nearly cancel can be off by a larger one. A member with unlike atoms of an element gives the sort that its note names. Unless the quantity names an element, that atom can be of another element from one member to the next, as the one that binds comes first. Outside metals each face has its own zero, its vacuum level, so a change of binding energy between faces includes that of their potentials, and spectra wouldn't show it as it stands. Members can differ in their site and coverage, and their own records have the known errors."], "members": [{"member": "bare Mo(110)", "note": "1s of F in SiF4, bonded to Si, and to Mo of the surface; its sort is unchecked against measurements", "r²SCAN": 685.2, "RPBE": 685.11, "PBEsol": 685.2}, {"member": "bare W(110)", "note": "1s of F in SiF4, bonded to Si, and to W of the surface; the mean of 2 at 684.76 and 1 at 685.80 in r²SCAN; its own record has a doubt; its sort is unchecked against measurements", "r²SCAN": 685.11, "RPBE": 685.05, "PBEsol": 685.16}], "agreement": {"margin": 0.1, "all methods": {"on_each_member's_sign": {"agree": 2, "disagree": 0}, "on_each_pair's_order": {"agree": 0, "disagree": 0, "too_close_to_tell": 1}}, "RPBE against r²SCAN": {"on_each_member's_sign": {"agree": 2, "disagree": 0}, "on_each_pair's_order": {"agree": 0, "disagree": 0, "too_close_to_tell": 1}, "mean_difference": -0.075, "mean_absolute_difference_as_percent_of_the_mean_size": 0.0, "mean_absolute_difference_in_changes_between_members_as_percent_of_their_mean_size": null}, "PBEsol against r²SCAN": {"on_each_member's_sign": {"agree": 2, "disagree": 0}, "on_each_pair's_order": {"agree": 0, "disagree": 0, "too_close_to_tell": 1}, "mean_difference": 0.025, "mean_absolute_difference_as_percent_of_the_mean_size": 0.0, "mean_absolute_difference_in_changes_between_members_as_percent_of_their_mean_size": null}}}, {"quantity": "shift from free SiF4's F bonded to Si, in eV", "methods_and_checks": ["Plane-wave PAW DFT in VASP 6.6.1, as the difference of total energies with and without a core hole, corrected on a surface for the hole's periodic images. Each functional takes the same structure, which r²SCAN+rVV10 in our DFT code relaxed, mostly from a learned potential's proposal. Each element's binding energies are tied to one measured line, so the functionals' agreement on their size shows little, and it's their changes between members that test them. The runs have a frozen core, and on our test molecules r²SCAN's 2p shifts of Al, Si, P and S were on average 6 to 7% larger than all-electron PySCF's, by up to 0.6 eV, and some metals' were off by as large a share or more. A small shift whose initial- and final-state parts nearly cancel can be off by a larger one. A member with unlike atoms of an element gives the sort that its note names. Unless the quantity names an element, that atom can be of another element from one member to the next, as the one that binds comes first. Outside metals each face has its own zero, its vacuum level, so a change of binding energy between faces includes that of their potentials, and spectra wouldn't show it as it stands. Members can differ in their site and coverage, and their own records have the known errors."], "members": [{"member": "bare Mo(110)", "note": "1s of F in SiF4, bonded to Si, and to Mo of the surface; counted from free SiF4's F bonded to Si; its sort is unchecked against measurements", "r²SCAN": -4.73, "RPBE": -4.79, "PBEsol": -4.58}, {"member": "bare W(110)", "note": "1s of F in SiF4, bonded to Si, and to W of the surface; the mean of 2 at -4.89 and 1 at -3.86 in r²SCAN; counted from free SiF4's F bonded to Si; its own record has a doubt; its sort is unchecked against measurements", "r²SCAN": -4.55, "RPBE": -4.61, "PBEsol": -4.45}], "agreement": {"margin": 0.1, "all methods": {"on_each_member's_sign": {"agree": 2, "disagree": 0}, "on_each_pair's_order": {"agree": 1, "disagree": 0}}, "RPBE against r²SCAN": {"on_each_member's_sign": {"agree": 2, "disagree": 0}, "on_each_pair's_order": {"agree": 1, "disagree": 0}, "mean_difference": -0.06, "mean_absolute_difference_as_percent_of_the_mean_size": 1.3, "mean_absolute_difference_in_changes_between_members_as_percent_of_their_mean_size": 0.0}, "PBEsol against r²SCAN": {"on_each_member's_sign": {"agree": 2, "disagree": 0}, "on_each_pair's_order": {"agree": 1, "disagree": 0}, "mean_difference": 0.125, "mean_absolute_difference_as_percent_of_the_mean_size": 2.7, "mean_absolute_difference_in_changes_between_members_as_percent_of_their_mean_size": 27.8}}}, {"quantity": "shift from the substrate's own line, of a surface atom that the species has changed, in eV", "methods_and_checks": ["Plane-wave PAW DFT in VASP 6.6.1, as the difference of total energies with and without a core hole, corrected on a surface for the hole's periodic images. Each functional takes the same structure, which r²SCAN+rVV10 in our DFT code relaxed, mostly from a learned potential's proposal. Each element's binding energies are tied to one measured line, so the functionals' agreement on their size shows little, and it's their changes between members that test them. The runs have a frozen core, and on our test molecules r²SCAN's 2p shifts of Al, Si, P and S were on average 6 to 7% larger than all-electron PySCF's, by up to 0.6 eV, and some metals' were off by as large a share or more. A small shift whose initial- and final-state parts nearly cancel can be off by a larger one. A member with unlike atoms of an element gives the sort that its note names. Unless the quantity names an element, that atom can be of another element from one member to the next, as the one that binds comes first. Outside metals each face has its own zero, its vacuum level, so a change of binding energy between faces includes that of their potentials, and spectra wouldn't show it as it stands. Members can differ in their site and coverage, and their own records have the known errors."], "members": [{"member": "bare Mo(110)", "note": "3d5/2 of surface Mo bonded to 10 Mo, and to F of the species; its sort is unchecked against measurements", "r²SCAN": 0.02, "RPBE": 0.0, "PBEsol": 0.0}, {"member": "bare W(110)", "note": "4f7/2 of surface W bonded to 10 W, and to F of the species; its own record has a doubt; its sort is unchecked against measurements", "r²SCAN": 0.12, "RPBE": 0.12, "PBEsol": 0.12}], "agreement": {"margin": 0.1, "all methods": {"on_each_member's_sign": {"agree": 1, "disagree": 0, "too_close_to_tell": 1}, "on_each_pair's_order": {"agree": 0, "disagree": 0, "too_close_to_tell": 1}}, "RPBE against r²SCAN": {"on_each_member's_sign": {"agree": 1, "disagree": 0, "too_close_to_tell": 1}, "on_each_pair's_order": {"agree": 0, "disagree": 0, "too_close_to_tell": 1}, "mean_difference": -0.01, "mean_absolute_difference_as_percent_of_the_mean_size": null, "mean_absolute_difference_in_changes_between_members_as_percent_of_their_mean_size": null}, "PBEsol against r²SCAN": {"on_each_member's_sign": {"agree": 1, "disagree": 0, "too_close_to_tell": 1}, "on_each_pair's_order": {"agree": 0, "disagree": 0, "too_close_to_tell": 1}, "mean_difference": -0.01, "mean_absolute_difference_as_percent_of_the_mean_size": null, "mean_absolute_difference_in_changes_between_members_as_percent_of_their_mean_size": null}}}]}